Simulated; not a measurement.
{"formula": "KPbCrF6", "space_group": "P-31c", "property": "magnetic ground state among collinear orders", "method": {"name": "r²SCAN+U (U = 1 eV on Cr)", "program": "dft", "known_error": "On oxides and halides with a U in our tests, it told rightly whether a magnet has a net moment or is an antiferromagnet in 158 of 184, missed measured ordered moments by 0.3 μB on average, and gave an order to 10 of 11 that really have none. Its competing phases and elements may have used any of our builds. Put on one zero, their energies agreed within 0.13 meV per atom in nine of ten, but about one magnetic run in fifty ended in another state."}, "notes": ["The moments are spins alone, and a site's is that within a sphere whose radius is about 0.4 of its atom's shortest bond.", "The values with spin–orbit coupling rest on a further run, with no atom moved and the spins started along c. All the others leave it out.", "In our tests on five chlorides and bromides, the gap in r²SCAN with a U was up to 1.5 eV too narrow. We have tested no fluoride, whose gap may be several eV too narrow.", "With spin–orbit coupling a gap in r²SCAN+U is usually too narrow, so it needn't be nearer the real one than the gap without."], "caution": "Some of these results are doubtful; see the notes after them.", "structure": {"cell": {"a": 6.012, "c": 9.196}, "sites": [["K", "2c", "1/3", "2/3", 0.25], ["Pb", "2b", 0, 0, 0], ["Cr", "2d", "2/3", "1/3", 0.25], ["F", "12i", 0.0804, 0.3942, 0.6311]], "relaxed_in": "r²SCAN+U (U = 1 eV on Cr)", "starting_structure": "a calculated one from the Alexandria database"}, "values": {"magnetic_order": "ferromagnetic", "kind_of_order_is_decided_in_this_method": false, "net_moment_μB_per_formula_unit": 3.0, "magnetisation_T": 0.24, "site_moments_μB": {"Cr": 2.42}, "with_spin_orbit": {"sizes_of_spin_moments_μB": {"Cr": 2.42}, "net_spin_moment_μB_per_formula_unit": 3.0}, "without_it_on_the_same_k_points": {"sizes_of_spin_moments_μB": {"Cr": 2.42}, "net_spin_moment_μB_per_formula_unit": 3.0}, "list_of_orders": [{"order": "spins opposed in 1/3 of the Cr–Cr pairs at 5.76 Å and 2/3 at 6.01 Å", "energy_meV_per_magnetic_atom": 0.0}, {"order": "parallel spins", "energy_meV_per_magnetic_atom": 0}, {"order": "spins opposed in half of the Cr–Cr pairs at 5.76 Å and 2/3 at 6.01 Å", "energy_meV_per_magnetic_atom": 0.0}, {"order": "spins opposed in 2/3 of the Cr–Cr pairs at 5.76 Å and 2/3 at 6.01 Å", "energy_meV_per_magnetic_atom": 0.0}, {"order": "spins opposed in all of the Cr–Cr pairs at 5.76 Å and none at 6.01 Å", "energy_meV_per_magnetic_atom": 0.1}]}, "ground_state": {"method": "r²SCAN+U", "program": "dft", "energy_above_hull_meV_per_atom": 57}, "notes_on_the_results": {"notes": ["By their coarse meshes of k-points, the list's energies can be several meV off.", "The lowest orders that were compared lie within 1 meV per magnetic atom of each other, so in this method the crystal would order only below about 10 K, if at all, unless other pairs of spins couple more strongly.", "The magnetic order is undecided, since the lowest states are too close to rank with confidence. One of them has opposed spins and no net moment, and the values are for another.", "This is the lowest state found from seven collinear starts. The list's distances and energies, per Cr, are from rougher runs with fewer k-points, on the structure relaxed from parallel spins. The gap depends on the order: in r²SCAN+U and on the same k-points, another state, with opposed spins and no net moment, has a gap that is 0.31 eV wider. The list leaves out further states, from +0.1 up."]}}